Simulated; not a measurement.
{"material": "amorphous SiO₂/largely crystalline HfO₂ with an oxide layer of 50% Be and 50% V, at 10.9×10¹⁴ cations/cm²", "family": "thinner and thicker dipole layers between amorphous silica and largely crystalline hafnia", "design": {"dopant": "V", "codopant": "Be", "share": 50, "cations": 12}, "added_cations_1e14_per_cm2": {"Be": 5.44, "V": 5.44}, "method": "Learned potentials made this structure. NEP89 quenched the two films, and PET-MAD relaxed them, and then, with every mass set to 25 u, melted the middle of the stack at 5000 K, held it at 3200 K for 4.5 ps, cooled it to 1400 K in 9 ps and then to 100 K, and relaxed it. r²SCAN at 500 eV (PAW, Γ point, dipole correction) then relaxed it for up to 12 steps, towards 0.12 eV/Å. Atoms tagged 0 stayed where the potentials put them, and those tagged 2 moved as one body. The undoped stacks' and crystalline oxides' values were calculated beforehand in the DFT code, with the same PAW files. A threshold shift is the vacuum step of a blank, which is the same stack with a layer of HfO₂, less this stack's. The blank's layer has as many cations as this one. What HSE06 adds to the blank is taken from a blank with eight. No cell was tested for whether bonds still join the silica to the hafnia.", "check_against_measurements": "At this dose the method failed its check. With La, Al and Y, mean shifts from the blank were 0.37 V off, where predicting no shift gives 0.29, though the three came out in the measured order. From the stack with no layer, which wasn't the check's zero, they were 0.20 V off. The measured values were interpolated or scaled from other doses, and the other elements and quantities are unchecked at this one. No measured shift was compared for Be. No measured shift was compared for V.", "limits": "There is no silicon channel, gate metal or fixed charge, and the layer was put at the interface by hand. The potentials have no explicit long-range electrostatics. PET-MAD's energies favour large dipoles more than r²SCAN's do, so it probably exaggerates differences between layers. The slab's free faces can set its gap. The melt's height is fixed by an assumed volume for each oxide, which the added thickness mostly repeats.", "note": "This is one small glass. Its step scatters from glass to glass by 0.6 to 1.2 V, depending on the layer, so only the mean of many is a prediction. A state's shares are as the DFT code divides it among the atoms, and another division would give other shares.", "zero_of_the_shifts": "The blank only adds HfO₂ to HfO₂, which should shift nothing, yet its vacuum step lies 0.41 ± 0.05 V from that of the stack with no layer, for an unknown cause. So the zero of these shifts is unsure by about that much, and those from the blank were mostly more negative than the measured ones. This layer's mean shift is negative from the blank and positive from the stack with no layer, so the calculation doesn't show which way it moves a threshold.", "threshold_shift_of_all_cells_V": {"mean": -0.042, "standard_error": 0.078, "cells": 124, "mean_from_the_stack_with_no_layer": 0.357}, "r2SCAN": {"vacuum_step_hafnia_less_silica_eV": -1.644, "slab_gap_eV": 2.41, "highest_filled_state_shares": {"Si": 0.0, "O": 0.95, "Hf": 0.01, "Be": 0.01, "V": 0.02}, "lowest_empty_state_shares": {"Si": 0.0, "O": 0.26, "Hf": 0.04, "Be": 0.0, "V": 0.7}, "threshold_shift_V": 0.14, "largest_force_left_eV_per_angstrom": 0.429, "dopants": {"Be": {"effective_coordination_number": 3.12, "oxygen_bond_angstrom": 1.583, "share_of_its_oxygens_on_Si": 0.19, "share_of_its_oxygens_on_Hf": 0.5}, "V": {"effective_coordination_number": 3.7, "oxygen_bond_angstrom": 1.728, "share_of_its_oxygens_on_Si": 0.08, "share_of_its_oxygens_on_Hf": 0.58}}, "Si_O_Si_bridges": 44, "oxygens_on_one_Si": 8, "O_O_bonds": 0}, "structure_from_the_learned_potentials": {"cell_angstrom": [10.5, 10.5, 30.0], "elements": "Si O Si O O O O O O Si O O Si O O O Si O O O Si O O O Si O O O O O Si O Si Si Si Si Si Si O O O O O Si Si O O O Si O O Si O Si Si O O Si O Si O O O O Si O O O O O Si O O Hf O O O O O O O O Hf Hf O Hf O O Hf O O O O O O O O O Hf Hf Hf Hf Hf Hf Hf O Hf O O O O O Hf Hf Hf Hf O O O Hf O O O Hf O O O Hf O O O O O Hf Hf O O O O Hf O Hf O O O O O O O Be V O Be O V O O O Be Be O O O V O O O O Be O Be V O V O O V", "tags": "001010011000010001111111000001010000111000110110110101100110010001101110211221221112112121212112221212111221111211212211222211222212122112121221111111111111111111111111111111111", "positions_angstrom": [[4.132, 8.754, 5.951], [2.688, 8.373, 5.25], [9.509, 9.473, 15.162], [7.721, 10.191, 6.313], [7.647, 8.039, 12.379], [3.812, 10.216, 6.559], [1.936, 1.716, 6.07], [3.808, 2.802, 10.22], [3.357, 8.773, 12.442], [5.612, 3.394, 6.663], [0.353, 2.418, 8.16], [10.269, 0.332, 6.666], [8.254, 7.881, 8.487], [9.435, 2.98, 10.287], [8.756, 3.938, 7.922], [3.432, 5.638, 8.37], [9.342, 2.672, 8.753], [1.45, 1.831, 10.568], [5.992, 5.609, 17.659], [6.212, 2.46, 10.863], [3.918, 9.074, 10.954], [5.324, 4.892, 10.473], [9.833, 6.148, 16.414], [1.362, 6.118, 9.865], [0.407, 1.832, 6.621], [3.043, 1.366, 8.339], [9.001, 9.326, 8.47], [4.945, 4.82, 6.24], [0.233, 7.231, 5.571], [7.755, 10.492, 11.715], [9.237, 6.753, 6.01], [3.366, 7.958, 9.88], [8.638, 3.799, 6.295], [2.546, 6.866, 8.995], [3.883, 5.871, 6.815], [1.753, 7.31, 6.097], [0.779, 5.766, 11.359], [6.064, 2.407, 12.494], [3.424, 0.083, 10.545], [9.83, 2.774, 5.794], [2.514, 5.866, 5.919], [5.71, 3.415, 8.268], [9.997, 1.564, 12.232], [0.211, 2.628, 11.238], [7.04, 8.724, 6.094], [4.748, 1.687, 13.226], [0.598, 10.283, 18.848], [8.46, 1.379, 8.275], [5.275, 3.393, 9.856], [9.668, 7.9, 14.76], [4.424, 7.41, 6.84], [8.25, 6.844, 11.463], [5.634, 8.903, 5.289], [5.787, 5.32, 11.98], [8.608, 0.909, 12.766], [9.16, 6.843, 7.632], [8.917, 5.226, 5.582], [2.903, 1.485, 9.937], [7.962, 7.282, 9.926], [3.354, 1.25, 6.771], [6.888, 8.104, 7.615], [9.818, 6.461, 11.563], [7.098, 3.296, 5.998], [4.581, 2.198, 6.259], [8.854, 0.055, 7.425], [3.347, 10.368, 14.828], [5.831, 9.791, 13.474], [1.863, 7.658, 7.716], [7.389, 5.532, 11.888], [5.54, 3.934, 12.929], [6.659, 9.334, 12.165], [8.114, 7.74, 5.347], [9.252, 1.542, 24.696], [4.5, 10.11, 20.716], [8.104, 4.9, 21.1], [6.443, 1.539, 24.746], [9.252, 5.044, 24.694], [9.691, 2.951, 14.397], [1.513, 3.29, 22.935], [4.008, 8.54, 24.697], [8.46, 9.584, 16.43], [0.202, 5.128, 20.904], [3.222, 7.082, 13.513], [0.047, 10.288, 24.323], [2.895, 1.743, 21.074], [4.516, 3.199, 20.648], [4.003, 1.546, 24.692], [8.109, 6.818, 19.254], [7.88, 1.541, 23.223], [2.09, 2.791, 13.821], [4.044, 6.79, 22.737], [6.028, 8.4, 17.667], [9.258, 8.542, 24.697], [0.294, 8.615, 20.778], [2.344, 5.59, 17.263], [4.0, 5.044, 24.698], [6.442, 5.04, 24.748], [4.037, 3.297, 22.737], [7.143, 4.914, 19.281], [5.297, 6.791, 24.323], [7.091, 8.558, 19.523], [2.631, 5.042, 23.221], [9.727, 3.5, 20.624], [9.706, 6.866, 20.636], [0.257, 5.188, 17.838], [6.763, 3.291, 22.934], [0.05, 6.791, 24.319], [4.635, 0.101, 16.947], [5.418, 1.438, 21.106], [8.257, 8.613, 21.163], [8.134, 1.436, 20.971], [9.289, 3.29, 22.74], [2.727, 3.597, 17.217], [1.869, 1.534, 19.332], [7.88, 5.041, 23.223], [1.863, 8.508, 19.33], [9.292, 10.289, 22.739], [1.193, 5.041, 24.744], [8.636, 9.846, 18.972], [9.642, 10.368, 20.647], [1.192, 1.54, 24.75], [6.449, 8.542, 24.749], [6.766, 10.29, 22.931], [5.292, 3.291, 24.321], [3.404, 4.948, 13.993], [6.045, 10.401, 19.241], [6.768, 6.792, 22.936], [5.3, 10.289, 24.321], [1.516, 10.291, 22.935], [4.042, 10.288, 22.74], [0.513, 6.908, 18.932], [9.292, 6.792, 22.737], [7.47, 2.028, 13.168], [2.635, 8.542, 23.223], [2.629, 1.541, 23.224], [0.211, 1.65, 20.593], [1.151, 3.414, 18.742], [1.519, 6.793, 22.929], [4.338, 7.026, 15.806], [0.043, 3.29, 24.323], [3.038, 5.153, 21.09], [7.884, 8.541, 23.224], [1.199, 8.539, 24.746], [0.892, 3.759, 16.247], [5.392, 5.391, 20.421], [3.65, 2.912, 18.881], [5.559, 9.089, 10.964], [1.883, 7.187, 15.092], [2.292, 1.323, 17.165], [4.619, 0.148, 13.81], [9.711, 10.457, 17.504], [0.196, 5.365, 14.164], [2.717, 7.062, 16.427], [0.688, 4.128, 11.7], [3.041, 10.333, 16.493], [5.459, 8.276, 20.667], [9.058, 4.257, 18.777], [9.418, 1.505, 17.484], [0.379, 6.731, 14.981], [5.612, 9.926, 17.833], [6.397, 3.073, 19.602], [2.564, 8.702, 17.2], [4.967, 6.507, 12.618], [0.546, 3.755, 14.505], [4.001, 3.128, 15.691], [3.438, 7.004, 19.234], [3.086, 10.262, 19.341], [9.072, 10.422, 13.958], [8.766, 6.949, 15.669], [2.942, 8.424, 21.125], [6.737, 1.639, 20.254], [5.85, 6.951, 16.623], [1.856, 6.426, 12.336], [3.7, 3.336, 14.025], [0.282, 10.057, 16.038], [7.208, 6.906, 15.639], [4.034, 6.535, 20.721]]}, "structure_after_r2SCAN": {"cell_angstrom": [10.5, 10.5, 30.0], "elements": "Si O Si O O O O O O Si O O Si O O O Si O O O Si O O O Si O O O O O Si O Si Si Si Si Si Si O O O O O Si Si O O O Si O O Si O Si Si O O Si O Si O O O O Si O O O O O Si O O Hf O O O O O O O O Hf Hf O Hf O O Hf O O O O O O O O O Hf Hf Hf Hf Hf Hf Hf O Hf O O O O O Hf Hf Hf Hf O O O Hf O O O Hf O O O Hf O O O O O Hf Hf O O O O Hf O Hf O O O O O O O Be V O Be O V O O O Be Be O O O V O O O O Be O Be V O V O O V", "tags": "001010011000010001111111000001010000111000110110110101100110010001101110211221221112112121212112221212111221111211212211222211222212122112121221111111111111111111111111111111111", "positions_angstrom": [[4.132, 8.754, 5.951], [2.688, 8.373, 5.25], [10.068, 9.728, 15.295], [7.721, 10.191, 6.313], [7.795, 8.042, 12.384], [3.812, 10.216, 6.559], [1.936, 1.716, 6.07], [3.941, 2.769, 10.252], [3.529, 8.818, 12.386], [5.612, 3.394, 6.663], [0.353, 2.418, 8.16], [10.269, 0.332, 6.666], [8.254, 7.881, 8.487], [9.508, 2.945, 10.296], [8.756, 3.938, 7.922], [3.432, 5.638, 8.37], [9.342, 2.672, 8.753], [1.553, 1.864, 10.568], [7.0, 5.689, 17.737], [6.398, 2.478, 10.824], [4.068, 9.094, 10.886], [5.461, 4.885, 10.442], [10.635, 6.449, 16.589], [1.376, 6.145, 9.86], [0.407, 1.832, 6.621], [3.043, 1.366, 8.339], [9.001, 9.326, 8.47], [4.945, 4.82, 6.24], [0.233, 7.231, 5.571], [7.988, 10.497, 11.801], [9.237, 6.753, 6.01], [3.444, 7.953, 9.858], [8.638, 3.799, 6.295], [2.546, 6.866, 8.995], [3.883, 5.871, 6.815], [1.753, 7.31, 6.097], [0.893, 5.787, 11.372], [6.327, 2.438, 12.454], [3.55, 0.089, 10.495], [9.83, 2.774, 5.794], [2.514, 5.866, 5.919], [5.71, 3.415, 8.268], [10.19, 1.636, 12.308], [0.315, 2.662, 11.233], [7.04, 8.724, 6.094], [5.039, 1.733, 13.201], [1.427, 10.601, 18.908], [8.46, 1.379, 8.275], [5.382, 3.377, 9.855], [10.375, 8.166, 14.909], [4.424, 7.41, 6.84], [8.409, 6.87, 11.464], [5.634, 8.903, 5.289], [5.997, 5.342, 11.903], [8.838, 0.928, 12.847], [9.16, 6.843, 7.632], [8.917, 5.226, 5.582], [2.992, 1.49, 9.933], [8.051, 7.286, 9.942], [3.354, 1.25, 6.771], [6.888, 8.104, 7.615], [9.974, 6.532, 11.634], [7.098, 3.296, 5.998], [4.581, 2.198, 6.259], [8.854, 0.055, 7.425], [3.79, 10.547, 14.927], [6.048, 9.795, 13.484], [1.863, 7.658, 7.716], [7.594, 5.517, 11.837], [5.79, 3.974, 12.88], [6.838, 9.351, 12.162], [8.114, 7.74, 5.347], [10.393, 1.877, 24.831], [5.451, 10.505, 20.775], [9.237, 5.313, 21.225], [7.584, 1.875, 24.881], [10.394, 5.38, 24.829], [10.222, 3.083, 14.649], [2.654, 3.626, 23.07], [5.149, 8.876, 24.832], [9.183, 9.799, 16.681], [1.295, 5.425, 21.025], [3.472, 7.108, 13.363], [1.188, 10.624, 24.458], [3.948, 1.99, 21.179], [5.362, 3.482, 20.74], [5.144, 1.882, 24.827], [9.15, 7.188, 19.333], [9.021, 1.877, 23.358], [2.513, 2.916, 13.888], [5.185, 7.125, 22.872], [6.904, 8.459, 17.842], [10.4, 8.878, 24.832], [1.31, 8.923, 20.879], [3.193, 5.738, 17.338], [5.141, 5.38, 24.833], [7.583, 5.375, 24.882], [5.179, 3.633, 22.872], [8.205, 5.329, 19.384], [6.438, 7.126, 24.458], [8.012, 8.88, 19.658], [3.772, 5.377, 23.356], [10.827, 3.786, 20.745], [10.709, 7.125, 20.764], [1.155, 5.462, 17.952], [7.904, 3.627, 23.069], [1.191, 7.126, 24.454], [5.448, 0.087, 16.864], [6.456, 1.748, 21.161], [9.276, 8.933, 21.28], [9.195, 1.914, 21.123], [10.43, 3.625, 22.875], [3.526, 3.723, 17.274], [2.789, 1.772, 19.458], [9.021, 5.377, 23.358], [2.827, 8.744, 19.442], [10.433, 10.625, 22.874], [2.334, 5.377, 24.879], [9.472, 10.237, 19.146], [10.623, 10.63, 20.752], [2.334, 1.875, 24.885], [7.59, 8.878, 24.884], [7.907, 10.625, 23.066], [6.433, 3.627, 24.456], [3.828, 5.068, 14.074], [6.798, 10.542, 19.187], [7.909, 7.128, 23.071], [6.441, 10.625, 24.456], [2.657, 10.627, 23.07], [5.184, 10.623, 22.875], [1.476, 7.166, 19.055], [10.434, 7.128, 22.872], [7.72, 2.096, 13.175], [3.776, 8.878, 23.358], [3.77, 1.877, 23.359], [1.249, 1.888, 20.801], [2.014, 3.636, 18.918], [2.66, 7.128, 23.064], [5.147, 7.108, 16.074], [1.184, 3.625, 24.458], [4.368, 5.424, 21.216], [9.025, 8.877, 23.359], [2.34, 8.875, 24.881], [1.614, 3.941, 16.426], [6.647, 6.308, 20.403], [4.538, 3.175, 18.939], [5.725, 9.144, 10.948], [2.588, 7.296, 15.2], [3.12, 1.546, 17.301], [4.936, 0.249, 13.823], [10.529, 10.794, 17.619], [0.771, 5.504, 14.364], [3.547, 7.086, 16.456], [0.782, 4.166, 11.665], [3.787, 10.502, 16.607], [6.47, 8.746, 20.965], [10.041, 4.544, 18.924], [10.198, 1.833, 17.635], [1.052, 6.891, 15.193], [6.422, 9.976, 17.828], [7.296, 3.637, 19.964], [3.264, 8.939, 17.297], [5.205, 6.569, 12.499], [1.086, 3.883, 14.717], [4.641, 3.216, 15.658], [4.434, 7.354, 19.344], [3.95, 10.528, 19.429], [9.344, 10.536, 14.1], [9.516, 7.202, 15.824], [3.989, 8.749, 21.251], [7.783, 2.278, 20.612], [6.694, 7.058, 16.768], [2.051, 6.394, 12.303], [4.136, 3.458, 14.049], [0.868, 10.473, 16.01], [7.982, 7.114, 15.683], [5.183, 7.029, 20.838]]}, "run_times": ["melt and quench of 2 cells with the learned potential PET-MAD, 64 runs (177 atoms): 2,160 to 5,797 s each on 4 vCPUs (AMD EPYC, Intel Xeon).", "r²SCAN relaxation, 128 runs (177 atoms): 133 to 955 s each on 16 vCPUs (AMD EPYC, Intel Xeon).", "HSE06 single point, 4 runs (177 atoms): 702 to 1,275 s each on 16 vCPUs (AMD EPYC, Intel Xeon)."]}